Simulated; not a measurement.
{"formula": "CrMn2InN", "space_group": "P4/mmm", "property": "magnetocrystalline anisotropy and orbital moments", "method": {"name": "r²SCAN with spin–orbit coupling, in the projected form, by second variation, summed by tetrahedra, without the spins' canting", "program": "dft", "known_error": "On 20 ferromagnetic metals in our tests, given their measured structures and orders, it had the measured easy direction for 16 and the anisotropy constant within a factor of two for 10, but another order can reverse its sign. r²SCAN has no unique form for spins that can tilt. On 60 random magnets with small cells, in the DFT code but with smearing, older PAW data and coarser k-meshes, the spin–orbit part in its multicollinear form, which we trust less, differed from the projected form's by a median of 21%, and had the other sign for 6."}, "notes": ["The anisotropy is for 0 K, and includes the dipolar energy. We haven't tested the orbital moments against measurements.", "The remaining notes are on the crystal's structure and ground state.", "A non-collinear magnetic order, of which none was calculated, may be lower.", "r²SCAN can give a metal moments that are too large, or that the real one lacks, and can choose the wrong order.", "r²SCAN's large moments on Mn made several metals' volumes over 5% too large in our tests."], "caution": "Some of these results are doubtful; see the notes after them.", "structure": {"cell": {"a": 4.082, "c": 4.048}, "sites": [["Cr", "1a", 0, 0, 0], ["Mn", "2e", 0, 0.5, 0.5], ["In", "1c", 0.5, 0.5, 0], ["N", "1b", 0, 0, 0.5]], "relaxed_in": "r²SCAN", "starting_structure": "a calculated one from the Alexandria database"}, "values": {"anisotropy_constant_MJ_per_m3": -0.78, "anisotropy_energy_meV_per_magnetic_atom": -0.11, "easy_plane_at_right_angles_to": "c", "direction_is_clear_of_the_k_point_error": true, "orbital_moments_μB": {"spins along c": {"Cr": -0.014, "Mn": 0.009, "N": -0.004}, "spins along a": {"Cr": -0.019, "Mn": 0.012, "N": -0.001}}}, "ground_state": {"method": "r²SCAN", "program": "dft", "energy_above_hull_meV_per_atom": 52, "magnetic_order": "antiferromagnetic"}, "notes_on_the_results": {"notes": ["In the calculated order, spins are opposed in half of the Cr–Mn pairs at 2.87 Å and in none of the Mn–Mn pairs at 2.89 Å. The real crystal's pattern can be another.", "Spin–orbit coupling is added to the collinear state by second variation. In r²SCAN the spin moments within atomic spheres are Cr ±2.49, Mn ±3.21, In ±0.06, N ±0.05 μB. The magnetic atoms are taken to be those of Cr and Mn.", "The spins lie in the plane at right angles to c. Along c they cost 0.109 meV per magnetic atom more, so K = −0.78 MJ/m³, to within about 0.01 from the k-points and how they are summed.", "In meV per magnetic atom, the energy along a less that along c is made of +0.027 from spin–orbit coupling in second variation with smearing, +0.000 from removing the smearing and −0.136 from the dipolar fields between the atoms (without a sample's shape). Half the change in each element's spin–orbit energy is Cr −0.081, Mn +0.128, In −0.022, N +0.000. That splits what two elements cause together equally between them, and would add up to the first part if second order were exact.", "Orbital moments are means over a site's atoms, projected on orthogonalised (Löwdin) atomic orbitals, in second variation, and positive where parallel to the atom's spin.", "The elements' parts nearly cancel, so second variation may be far off a self-consistent result.", "The dipolar part is summed over the spin density of the run without spin–orbit coupling. It leaves out each atom's field on itself, taking an atom to be all the points that lie nearest to it.", "In its projected form, r²SCAN sees the spin density only along the direction that is being tested, so a tilt of the spins away from that direction has no exchange field. Symmetry lets the spins cant when they lie along some of these directions. The projected form leaves out the energy of that canting, which can exceed the whole anisotropy, and reverse its sign.", "The finest k-mesh has 3,240 points. The directions' energies are summed on it by tetrahedra, which have no smearing but converge more slowly with the k-mesh. The density, the spin and orbital moments and the elements' shares have a Gaussian smearing of 0.1 eV. The PAW data and the cutoff, of 561 eV, are the defaults of the DFT code.", "The remaining notes are on the crystal's structure and ground state.", "In its magnetic order, a distortion shifts atoms by up to 0.05 Å, which is averaged out in the structure that is given."]}, "run_times": {"this_property": ["r²SCAN single point (10 atoms, 405 k-points, spin-polarised): 34 s on 4 vCPUs (Intel Xeon).", "NumPy and SciPy, dipolar sum over the spin density: 6 s on 4 vCPUs (Intel Xeon).", "r²SCAN single point with force-theorem magnetic anisotropy, continued from the converged state (10 atoms, 405 k-points, 3,240-point k-mesh for the non-self-consistent bands, spin-polarised): 8.0 min on 4 vCPUs (Intel Xeon).", "Together these used 35 vCPU-minutes."]}}